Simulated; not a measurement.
{"formula": "Ce2UNpN6", "space_group": "P2_1/c", "property": "relaxed structure and formation energy", "method": {"name": "r²SCAN", "program": "dft", "known_error": "On compounds of Pa to Cm in our tests, with or without rVV10, it missed over 50 measured formation enthalpies by 0.07 to 0.08 eV per atom and 147 volumes by 2.2% on average."}, "notes": ["A learned potential took the relaxation's first steps, and DFT finished it. No distortion of lower symmetry was looked for, except any that an order of spins or orbitals brings, so the crystal may be unstable against one.", "The values with spin–orbit coupling rest on a further run, with no atom moved and the spins started along c. All the others leave it out. With Pa to Cm we haven't tested the coupling's effect on the formation energy against measurement, and it can differ much between functionals and between programs.", "The hull is built from a list of measured and predicted phases of these elements, in the same method. Most of those were relaxed by a learned potential and then loosely by DFT, which in a few left the potential's cell as it was.", "In our tests the cohesive energies of Th to Cm missed by up to 1 eV per atom.", "A label such as N1 counts that element's sites, in the structure's order.", "Our list of phases has no other structure of this formula, so none was compared.", "r²SCAN leaves the 4f electron of trivalent Ce at the Fermi level, which can make an insulator a metal. A partly filled 4f shell has several states in r²SCAN, and a calculation can end in one that is up to 0.1 eV per atom above the lowest.", "A partly filled 5f shell has several states in r²SCAN, and a calculation can end in one that is up to 0.1 eV per atom above the lowest, with another gap and another ranking of the magnetic orders. In our tests, r²SCAN's volumes for metals with moments on uranium, plutonium or americium ran from 6% too small to 15% too large. In our tests against measurement, r²SCAN bound U₂N₃ too strongly, by 0.12 to 0.15 eV per atom, though it had UN's formation energy right.", "The moments on neptunium are the spins alone, without the orbital moment, which opposes the spin and is usually as large or larger. The real moments on neptunium, and their order, may be quite different, and in many such metals they vanish.", "Uranium and neptunium have no stable isotopes, so this crystal is radioactive.", "r²SCAN can give a metal moments that are too large, or that the real one lacks, and can choose the wrong order.", "The moment on Ce is the spin alone, without the orbital moment, which opposes the spin and is usually larger."], "caution": "Some of these results are doubtful; see the notes after them.", "structure": {"cell": {"a": 5.851, "b": 5.992, "c": 10.219, "beta": 124.9}, "sites": [["Ce", "4e", 0.2606, 0.0472, 0.75], ["U", "2a", 0, 0, 0], ["Np", "2d", 0.5, 0, 0.5], ["N", "4e", 0.1451, 0.0349, 0.2514], ["N", "4e", 0.2695, 0.6942, 0.0545], ["N", "4e", 0.3424, 0.1949, 0.055]], "relaxed_in": "r²SCAN", "before_relaxation": {"source": "a calculated one from the Alexandria database", "space_group": "P2_1/c", "cell": {"a": 5.849, "b": 5.976, "c": 10.221, "beta": 124.79}, "sites": [["Ce", "4e", 0.2622, 0.0487, 0.7502], ["U", "2a", 0, 0, 0], ["Np", "2d", 0.5, 0, 0.5], ["N", "4e", 0.1319, 0.0441, 0.2501], ["N", "4e", 0.2707, 0.6937, 0.0616], ["N", "4e", 0.354, 0.1937, 0.0619]]}}, "values": {"formation_energy_eV_per_atom": -1.6, "energy_above_hull_meV_per_atom": 10, "cohesive_energy_eV_per_atom": 6.25, "band_gap_eV": 0.0, "states_at_fermi_level_per_eV_per_atom": 0.26, "unenhanced_sommerfeld_coefficient_mJ_per_K2_per_mol_of_atoms": 0.62, "density_g_per_cm3": 9.49, "volume_Å3_per_atom": 14.69, "magnetic_order": "ferromagnetic", "kind_of_order_is_decided_in_this_method": true, "net_moment_μB_per_formula_unit": 3.0, "formation_energy_with_spin_orbit_eV_per_atom": -1.645, "band_gap_with_spin_orbit_eV": 0.0, "states_at_fermi_level_with_spin_orbit_per_eV_per_atom": 0.51, "dimensions_of_bonding": 3, "is_polar": false, "nearest_neighbours_Å": {"Np–N": 2.08, "U–N": 2.1, "Ce–N": 2.42}, "neighbours": {"Ce": "8 N at 2.42 to 3.01 Å, 4 U at 3.43 to 3.89 Å and 4 Np at 3.43 to 3.89 Å [2 more N at 3.52 to 3.56 Å]", "U": "6 N (2 at 2.10, 2 at 2.21 and 2 at 2.27 Å) and 8 Ce at 3.43 to 3.89 Å [UN₆ octahedron]", "Np": "6 N (2 at 2.08, 2 at 2.18 and 2 at 2.26 Å) and 6 Ce (2 at 3.43, 2 at 3.56 and 2 at 3.66 Å) [NpN₆ octahedron]", "N1": "1 Np at 2.18 Å, 1 U at 2.21 Å and 2 Ce at 2.42 and 2.60 Å", "N2": "1 Np at 2.08 Å, 1 U at 2.27 Å and 3 Ce (1 at 2.49, 1 at 2.77 and 1 at 3.01 Å)", "N3": "1 U at 2.10 Å, 1 Np at 2.26 Å and 3 Ce (1 at 2.48, 1 at 2.77 and 1 at 3.00 Å)"}, "lowest_mixture_of_other_formulas": [{"formula": "Ce3UN6", "space_group": "R-3", "share_of_atoms": 0.571, "formation_energy_eV_per_atom": -1.613, "structure_is_from": "Alexandria"}, {"formula": "Np2N3", "space_group": "Ia-3", "share_of_atoms": 0.25, "formation_energy_eV_per_atom": -1.549, "structure_is_from": "the Materials Project"}, {"formula": "Ce2UN4", "space_group": "Pbam", "share_of_atoms": 0.1, "formation_energy_eV_per_atom": -1.713, "structure_is_from": "Alexandria"}, {"formula": "U4N7", "space_group": "I4cm", "share_of_atoms": 0.079, "formation_energy_eV_per_atom": -1.659, "structure_is_from": "the Materials Project"}], "energy_above_that_mixture_meV_per_atom": 10}, "notes_on_the_results": {"notes": ["The states at the Fermi level are averaged over about 0.1 eV. Its bands overlap so little that this average may be what gives it most of them, so they and the Sommerfeld coefficient are only rough.", "Through its 8 N, Ce shares faces with 1 U and 1 Np, edges with 4 Ce, 2 U and 2 Np, and corners with 6 Ce, 1 U and 1 Np. Through its 6 N, U shares faces with 2 Ce, edges with 4 Ce, and corners with 2 Ce and 6 Np. Through its 6 N, Np shares faces with 2 Ce, edges with 4 Ce, and corners with 2 Ce and 6 U.", "The formation energy is relative to fcc Ce, α-U, α-Np and N₂ molecules.", "Any gap is under 0.05 eV, as the valence and conduction bands touch or nearly do. DFT can miss strong correlation in the 5f bands of uranium and neptunium, so the real states at the Fermi level may be quite different.", "With spin–orbit coupling any gap is at most 0.01 eV. Spin–orbit coupling's change in the states at the Fermi level is so large that it may come from a sharp peak in the density of states, and is then unreliable."]}, "run_times": {"relaxation_and_ground_state": ["The learned potential PET-OMat, first guess at the structure, which DFT may not use (20 atoms): 9 s on 4 vCPUs (AMD EPYC).", "r²SCAN single point (20 atoms, 36 k-points, spin-polarised): 3.1 min on 4 vCPUs (Intel Xeon).", "r²SCAN single point, 31 runs: from 32 s (20 atoms, 120 k-points, light settings) to 21 min (80 atoms, 42 k-points, spin-polarised, light settings) on 16 vCPUs, summing to 2.4 h.", "r²SCAN single point, 2 runs (80 atoms, spin-polarised): 53 min (42 k-points, light settings) and 71 min (90 k-points) on 32 vCPUs.", "r²SCAN relaxation, 3 runs (spin-polarised): from 11 min (20 atoms, 140 k-points, 11 steps) to 4.7 h (80 atoms, 40 k-points, 12 steps) on 16 vCPUs (Intel Xeon), summing to 5.1 h.", "r²SCAN relaxation, with its SCF unconverged (80 atoms, 40 k-points, spin-polarised): 66 min on 16 vCPUs (Intel Xeon).", "r²SCAN relaxation, out of memory (80 atoms, 40 k-points, spin-polarised): 4 s on 32 vCPUs (Intel Xeon).", "r²SCAN single point, with its SCF unconverged (80 atoms, 90 k-points, spin-polarised): 95 min on 32 vCPUs (Intel Xeon).", "r²SCAN single point, out of memory (80 atoms, 90 k-points, spin-polarised): 4 s on 32 vCPUs (Intel Xeon).", "r²SCAN single point with band energies, 4 runs (20 atoms, 360 k-points, spin-polarised): from 2.8 min (bands at 225 k-points) to 7.5 min (bands at 21 k-points) on 16 vCPUs, summing to 20 min.", "r²SCAN single point with density of states (20 atoms, 64 k-points, 512-point k-mesh for the density of states, spin-polarised): 91 s on 16 vCPUs (Intel Xeon).", "r²SCAN+SOC single point with density of states (20 atoms, 64 k-points, 512-point k-mesh for the density of states): 11 min on 16 vCPUs (Intel Xeon).", "r²SCAN+SOC single point with band energies (20 atoms, 64 k-points, bands at 19 k-points): 6.2 min on 16 vCPUs (AMD EPYC).", "Together these used 266 vCPU-hours."]}}